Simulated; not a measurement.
{"subject": "A step of wet etching: the Al–N bond of AlCl₂(H₂O)–NHAl(OH)₂(H₂O), attacked in water by HF, with 3 further water molecules", "context": "The cluster is a free molecule that stands for one site of AlN, with no lattice to hold it. A metal starts with at most four neighbours here, fewer than it has in many solids, and so may react far more easily than its film. Its levels include its uptake of water, which is taken to be fast, so they aren't like for like with a nonmetal's. It can take up only the case's own few waters, which it shares with any second metal, so it may still have too few. The etchant is met in dilute HF. Clusters and etchants are crossed systematically, so this needn't be a workable etch, and one step's rate isn't a film's etch rate.", "cluster_smiles": "[OH][Al]([OH])(<-[OH2])[NH:2][Al:1](<-[OH2])([Cl])[Cl]", "etchant_smiles": "[FH:3]", "numbered_atoms": "1 is the centre, 2 leaves it, and 3 or an atom like it attacks. Protons on N, O, S and halogens are free to move, so the names are of the starting forms.", "total_charge": 0, "method": {"search": "A learned potential (OrbMol-v2), with a correction for the solvent that we fitted to DFT, searched at random for the complexes, intermediates and saddles, with protons passing directly or by way of the other molecules. It kept only paths on which the named etchant breaks the named bond, though a water may bind the centre too, and which leave the cluster's other bonds whole. So an attack by another of the molecules, on another bond or on a capping group may be faster. It also left out structures with a further bridge to a metal, which can be much lower. Most of that search ran on a quicker network that we taught to copy the potential, which then refined the lowest. A second search tried more of the waters on each metal, and other ways of sharing them and their protons, at the minima and saddles of the likelier paths, and a third did so again at those that then seemed to decide the barrier. DFT converged those that seemed clearly lower, and ωB97M-V chose among them. B3LYP-D4 binds each of a metal's ligands about 10 kJ/mol more weakly than ωB97M-V. That, and its liking for H₃O⁺, were then allowed for in choosing those forms, the paths and the side wells. All structures are closed shells, so no path by way of radicals, or of the solid's own electrons and holes, was searched.", "structures_and_vibrations": "B3LYP-D4 in PySCF, in a C-PCM continuum of water with SMD's radii (but at least 2 Å for metals), then converged the lowest candidates, followed each saddle downhill to both its ends by relaxations in short steps, and gave the vibrations, by differences of its forces. Its basis is def2-SVP on H to F, and def2-TZVP on heavier atoms without the main groups' f functions, with diffuse functions on N, chalcogens and halogens. Every structure, vibration and energy here is from DFT or beyond. ", "energies": "Final energies are single points by PySCF, in the def2-TZVPD basis with density fitting, in SMD's continuum of water at 25 °C, with SMD18's radii for Br and I and at least 2 Å for each metal. Elements past Kr have def2's scalar-relativistic core potentials, and there is no other relativity, no spin–orbit coupling and no counterpoise correction. The second continuum is C-PCM, with 1.2 times the van der Waals radii (1.32 Å for H, and at least 2.4 Å for metals) and no surface tensions. The values in a vacuum are on the same structures. There most ions with two or more negative charges don't bind their last electrons, which only the basis holds in. CCSD(T) is a composite estimate of its basis limit in a vacuum, with ωB97M-V's solvation energy added: Hartree–Fock in quadruple zeta, MP2's correlation extrapolated from triple and quadruple zeta (both by PySCF), and Psi4's DLPNO-CCSD(T) less its local MP2 in triple zeta, with its normal cut-offs, but for a tight one on pairs and looser ones on triples. The bases are jun-cc-pV(n+d)Z for H, B to F and Al to Cl, cc-pwCVnZ for the d block, and aug-cc-pwCVnZ less its highest diffuse shell for the heavier p block, with core potentials from Cu on. The d block's outer cores and the heavier p block's d shells are correlated, and other cores are frozen. On 14 small reactions of ours, the local approximation was 0.014 eV (0.6% of their mean size) from canonical CCSD(T) on average, and at most 0.04 eV (3%), and bound every complex a little too weakly.", "charges_and_bond_orders": "Charges, Wiberg's bond orders (both in intrinsic atomic orbitals) and frontier levels are ωB97M-V's in SMD. Atoms are numbered by their lines in that point's own structure, and angles are in degrees.", "free_energies": "A free energy adds to each method's energy the zero-point and thermal terms of a rigid rotor and harmonic oscillator, with Grimme's free-rotor entropy for soft modes, at 1 mol/L. Each state is the lowest arrangement that was found for it, with no symmetry number or entropy of conformers, so values are for one bond. Changes of conformer and of hydrogen bonds, the moves of protons away from an intermediate's centre or within the reactants' and products' complexes, and a metal's uptake of water are all taken to be fast.", "barriers_and_rates": "The barrier is the largest rise in free energy along the path, from the separate reactants, their complex, or any intermediate that is reached before that rise's top. B3LYP-D4, with estimated thermal terms, judges which minima off the path are so reached. But where such a minimum seemed deep enough to raise the barrier, and its way in lay within about 30 kJ/mol of that top, ωB97M-V at 25 °C settles it for all methods. Every method's barrier is along the path that is lowest by ωB97M-V, which needn't be its own lowest. Rates are Eyring's, with no tunnelling or recrossing. The continuum is that of pure water at 25 °C at every temperature, which is a rough stand-in for a hot or concentrated bath, and its own entropy is counted in the energy. Bringing molecules together costs a gas's entropy here, so a barrier from the separate reactants probably grows too fast with temperature, by roughly 15 kJ/mol in 100 K, and these rates give no reliable activation energy."}, "known_errors": "These calculations missed their check against measurements, in every method. On 31 measured rates of molecules in water, ωB97M-V's barriers are 13 kJ/mol (17%) off on average, which is over a hundredfold in rate. It orders 49 of 53 clearly different pairs of molecules' rates rightly, but its differences are about as far off as the measured ones are large. Against 19 etch rates of Si, Ge and their compounds, each taken as one site's barrier, it's 27 kJ/mol (30%) off, and orders only 16 of 21 clear pairs rightly, so it doesn't predict selectivities. Its 22 activation energies are 30 kJ/mol (51%) too low on average. No molecule tested an oxidation, fluoride's attack on Si, or any bond of Si or Ge but Si–O, and nothing tested HfO₂, ZrO₂, a low-k film or any III–V compound but AlN. For metals, ωB97M-V's barriers are 15 kJ/mol (29%) too low on average for eight exchanges on dissolved Al and Ga. Against nine etch rates of metals' oxides they are 44 (54%) too low, and order only 8 of 14 clear pairs rightly. In our own tests, three new searches in place of the one, with an earlier and less thorough way of following them up, moved 102 barriers by 4 kJ/mol (6%) on average, 13 of them by over 10, and by at most 26. Converging and vibrating the structures again in a triple-zeta basis on every atom moved 21 smaller cases' barriers by 1.2 kJ/mol (1.4%) on average, and by at most 4. The forces leave out the grid's response. Adding it, on a finer grid, moved 34 structures' free energies by 0.3 kJ/mol on average (0.4% of a typical barrier), and by at most 3.", "separate_reactants": {"about": "The zero of every level is the cluster alone at 1 mol/L, and the etchant together with its waters at 1 mol/L, each in the continuum. The cluster's form has NH₂(Al)(Al) and OH(Al) in place of the named form's NH(Al)(Al) and OH₂(Al), since none was found that is clearly lower by ωB97M-V. Its metal has taken up no more water there, so the other levels include any that it then binds.", "cluster": {"centre": "Al6", "centre's_charge": 1.25, "centre's_neighbours": [{"atoms": "Al6–N5", "group": "NH₂(Al), which leaves", "length_ang": 1.907, "bond_order": 0.47, "charge": -1.07, "hydrogen_bonds_accepted": 0}, {"atoms": "Al6–O7", "group": "OH", "length_ang": 1.756, "bond_order": 0.56, "charge": -0.91, "hydrogen_bonds_accepted": 1, "angle_from_the_leaving_atom": 103}, {"atoms": "Al6–Cl8", "group": "Cl", "length_ang": 2.163, "bond_order": 0.81, "charge": -0.47, "hydrogen_bonds_accepted": 0, "angle_from_the_leaving_atom": 110}, {"atoms": "Al6–Cl9", "group": "Cl", "length_ang": 2.163, "bond_order": 0.79, "charge": -0.47, "hydrogen_bonds_accepted": 0, "angle_from_the_leaving_atom": 108}], "highest_filled_eV": -10.678, "lowest_empty_eV": 0.394}, "etchant_with_its_waters": {"molecules": "HF + 3 H₂O", "highest_filled_eV": -11.694}}, "mechanism": "binding first: the metal takes a new group, beside its waters or in place of one, and the bond breaks afterwards", "lowest_path_found": [{"point": "the reactants' complex", "molecules": "Al₂H₁₁NO₆Cl₂ + HF + H₂O", "free_energy_at_25_C_kJ_per_mol": {"ωB97M-V": -22.6, "PBE0-D3(BJ)": -14.8, "r²SCAN-D4": -24.5, "LC-ωPBE-D3(BJ)": -19.6, "ωB97M-V in C-PCM": -30.7}, "energy_without_thermal_terms_by_ωB97M-V_kJ_per_mol": -91.1, "centre": "Al6", "centre's_charge": 1.2, "centre's_neighbours": [{"atoms": "Al6–N5", "group": "NH₂(Al), which leaves", "length_ang": 1.985, "bond_order": 0.42, "charge": -1.04, "hydrogen_bonds_accepted": 0}, {"atoms": "Al6–O4", "group": "OH₂", "length_ang": 2.006, "bond_order": 0.32, "charge": -0.69, "hydrogen_bonds_accepted": 0, "angle_from_the_leaving_atom": 176}, {"atoms": "Al6–O7", "group": "OH₂", "length_ang": 1.92, "bond_order": 0.36, "charge": -0.74, "hydrogen_bonds_accepted": 0, "angle_from_the_leaving_atom": 95}, {"atoms": "Al6–Cl8", "group": "Cl", "length_ang": 2.327, "bond_order": 0.61, "charge": -0.57, "hydrogen_bonds_accepted": 0, "angle_from_the_leaving_atom": 94}, {"atoms": "Al6–Cl9", "group": "Cl", "length_ang": 2.306, "bond_order": 0.63, "charge": -0.57, "hydrogen_bonds_accepted": 0, "angle_from_the_leaving_atom": 93}, {"atoms": "Al6–O11", "group": "OH₂", "length_ang": 1.974, "bond_order": 0.33, "charge": -0.72, "hydrogen_bonds_accepted": 0, "angle_from_the_leaving_atom": 91}]}, {"point": "saddle 1", "what": "Between the two ends of its descents, Al6–F10 forms and H16 moves from F10 to O4.", "unstable_mode_per_cm": "184i", "that_mode_mostly_changes": ["Al6–F10", "O4–H16", "F10–H16"], "free_energy_at_25_C_kJ_per_mol": {"ωB97M-V": 15.3, "PBE0-D3(BJ)": 11.3, "r²SCAN-D4": 5.2, "LC-ωPBE-D3(BJ)": 15.6, "ωB97M-V in C-PCM": 14.2}, "energy_without_thermal_terms_by_ωB97M-V_kJ_per_mol": -51.1, "centre": "Al6", "centre's_charge": 1.22, "centre's_neighbours": [{"atoms": "Al6–N5", "group": "NH₂(Al), which leaves", "length_ang": 1.924, "bond_order": 0.45, "charge": -1.06, "hydrogen_bonds_accepted": 0}, {"atoms": "Al6–O7", "group": "OH", "length_ang": 1.761, "bond_order": 0.59, "charge": -0.92, "hydrogen_bonds_accepted": 1, "angle_from_the_leaving_atom": 125}, {"atoms": "Al6–Cl8", "group": "Cl", "length_ang": 2.179, "bond_order": 0.79, "charge": -0.48, "hydrogen_bonds_accepted": 0, "angle_from_the_leaving_atom": 112}, {"atoms": "Al6–Cl9", "group": "Cl", "length_ang": 2.263, "bond_order": 0.65, "charge": -0.52, "hydrogen_bonds_accepted": 1, "angle_from_the_leaving_atom": 96}, {"atoms": "Al6–F10", "group": "FH", "length_ang": 2.313, "bond_order": 0.18, "charge": -0.55, "hydrogen_bonds_accepted": 0, "angle_from_the_leaving_atom": 79}], "other_changing_bonds": [{"atoms": "O4–H16", "length_ang": 1.258, "bond_order": 0.36}, {"atoms": "F10–H16", "length_ang": 1.102, "bond_order": 0.44}]}, {"point": "intermediate 1", "what": "an intermediate with the bond whole, and a new group other than water on the metal", "molecules": "Al₂H₁₂NO₆Cl₂F + H₂O", "free_energy_at_25_C_kJ_per_mol": {"ωB97M-V": -50.8, "PBE0-D3(BJ)": -33.9, "r²SCAN-D4": -48.6, "LC-ωPBE-D3(BJ)": -41.5, "ωB97M-V in C-PCM": -58.1}, "energy_without_thermal_terms_by_ωB97M-V_kJ_per_mol": -131.7, "centre": "Al6", "centre's_charge": 1.24, "centre's_neighbours": [{"atoms": "Al6–N5", "group": "NH₂(Al), which leaves", "length_ang": 1.978, "bond_order": 0.43, "charge": -1.03, "hydrogen_bonds_accepted": 0}, {"atoms": "Al6–O7", "group": "OH₂", "length_ang": 1.962, "bond_order": 0.34, "charge": -0.73, "hydrogen_bonds_accepted": 0, "angle_from_the_leaving_atom": 97}, {"atoms": "Al6–Cl8", "group": "Cl", "length_ang": 2.434, "bond_order": 0.5, "charge": -0.57, "hydrogen_bonds_accepted": 1, "angle_from_the_leaving_atom": 90}, {"atoms": "Al6–Cl9", "group": "Cl", "length_ang": 2.321, "bond_order": 0.62, "charge": -0.57, "hydrogen_bonds_accepted": 0, "angle_from_the_leaving_atom": 94}, {"atoms": "Al6–F10", "group": "F", "length_ang": 1.778, "bond_order": 0.43, "charge": -0.65, "hydrogen_bonds_accepted": 1, "angle_from_the_leaving_atom": 93}, {"atoms": "Al6–O11", "group": "OH₂", "length_ang": 2.011, "bond_order": 0.32, "charge": -0.69, "hydrogen_bonds_accepted": 0, "angle_from_the_leaving_atom": 177}]}, {"point": "saddle 2", "what": "Between the two ends of its descents, Al6–N5 breaks.", "unstable_mode_per_cm": "104i", "that_mode_mostly_changes": ["N5–Al6"], "free_energy_at_25_C_kJ_per_mol": {"ωB97M-V": 12.5, "PBE0-D3(BJ)": 15.1, "r²SCAN-D4": 8.4, "LC-ωPBE-D3(BJ)": 22.3, "ωB97M-V in C-PCM": -0.4}, "energy_without_thermal_terms_by_ωB97M-V_kJ_per_mol": -54.8, "centre": "Al6", "centre's_charge": 1.26, "centre's_neighbours": [{"atoms": "Al6–N5", "group": "NH₂(Al), which leaves", "length_ang": 2.959, "bond_order": 0.1, "charge": -1.07, "hydrogen_bonds_accepted": 0}, {"atoms": "Al6–O7", "group": "OH", "length_ang": 1.763, "bond_order": 0.56, "charge": -0.91, "hydrogen_bonds_accepted": 1, "angle_from_the_leaving_atom": 77}, {"atoms": "Al6–Cl8", "group": "Cl", "length_ang": 2.213, "bond_order": 0.73, "charge": -0.51, "hydrogen_bonds_accepted": 0, "angle_from_the_leaving_atom": 176}, {"atoms": "Al6–Cl9", "group": "Cl", "length_ang": 2.17, "bond_order": 0.77, "charge": -0.49, "hydrogen_bonds_accepted": 0, "angle_from_the_leaving_atom": 80}, {"atoms": "Al6–F10", "group": "F", "length_ang": 1.723, "bond_order": 0.49, "charge": -0.63, "hydrogen_bonds_accepted": 1, "angle_from_the_leaving_atom": 75}]}, {"point": "the products' complex", "molecules": "AlH₆O₃Cl₂F + AlH₈NO₄", "free_energy_at_25_C_kJ_per_mol": {"ωB97M-V": -103.8, "PBE0-D3(BJ)": -83.8, "r²SCAN-D4": -106.1, "LC-ωPBE-D3(BJ)": -92.4, "ωB97M-V in C-PCM": -118.5}, "energy_without_thermal_terms_by_ωB97M-V_kJ_per_mol": -183.5, "centre": "Al6", "centre's_charge": 1.24, "centre's_neighbours": [{"atoms": "Al6–N5", "group": "NH₃(Al), which leaves", "length_ang": 5.855, "bond_order": 0, "charge": -0.8, "hydrogen_bonds_accepted": 0}, {"atoms": "Al6–O4", "group": "OH₂", "length_ang": 1.916, "bond_order": 0.38, "charge": -0.74, "hydrogen_bonds_accepted": 0}, {"atoms": "Al6–O7", "group": "OH₂", "length_ang": 1.932, "bond_order": 0.35, "charge": -0.73, "hydrogen_bonds_accepted": 0}, {"atoms": "Al6–Cl8", "group": "Cl", "length_ang": 2.324, "bond_order": 0.6, "charge": -0.59, "hydrogen_bonds_accepted": 0}, {"atoms": "Al6–Cl9", "group": "Cl", "length_ang": 2.322, "bond_order": 0.62, "charge": -0.58, "hydrogen_bonds_accepted": 0}, {"atoms": "Al6–F10", "group": "F", "length_ang": 1.784, "bond_order": 0.42, "charge": -0.64, "hydrogen_bonds_accepted": 1}, {"atoms": "Al6–O12", "group": "OH₂", "length_ang": 2.001, "bond_order": 0.31, "charge": -0.69, "hydrogen_bonds_accepted": 0}]}], "barrier": {"at_25_C_kJ_per_mol": {"ωB97M-V": 63.4, "PBE0-D3(BJ)": 49.0, "r²SCAN-D4": 57.0, "LC-ωPBE-D3(BJ)": 63.8, "ωB97M-V in C-PCM": 57.7}, "range_over_the_methods_kJ_per_mol": 14.8, "that_range_as_percent_of_ωB97M-V's_barrier": 23, "by_ωB97M-V_it_runs": "from intermediate 1 to saddle 2", "its_parts_by_ωB97M-V_kJ_per_mol": {"energy_in_a_vacuum": 55.0, "the_continuum": 21.9, "zero_point_energy": -11.7, "thermal_enthalpy": 0.2, "minus_T_times_entropy": -2.1}, "the_same_rise_by_the_structures'_B3LYP-D4_kJ_per_mol": 35.9}, "rates": [{"celsius": 25, "barrier_by_ωB97M-V_kJ_per_mol": 63.4, "log10_of_the_rate_per_second_with_1_mol_per_L_of_etchant": {"ωB97M-V": 1.7, "PBE0-D3(BJ)": 4.2, "r²SCAN-D4": 2.8, "LC-ωPBE-D3(BJ)": 1.6, "ωB97M-V in C-PCM": 2.7}}, {"celsius": 80, "barrier_by_ωB97M-V_kJ_per_mol": 63.4, "log10_of_the_rate_per_second_with_1_mol_per_L_of_etchant": {"ωB97M-V": 3.5, "PBE0-D3(BJ)": 5.6, "r²SCAN-D4": 4.4, "LC-ωPBE-D3(BJ)": 3.4, "ωB97M-V in C-PCM": 4.3}}], "net_reaction": {"about": "That bond's reaction with the neutral reagent, between separate molecules in the continuum with no explicit water, each at 1 mol/L but for water, which is pure. The form of [OH][Al]([OH])(<-[OH2])[NH][Al](<-[OH2])([Cl])[Cl] that is used has NH₂(Al)(Al) and OH(Al) in place of the named form's NH(Al)(Al) and OH₂(Al), since none was found that is clearly lower by ωB97M-V. The form of [NH2][Al]([OH])([OH])<-[OH2] that is used has NH₃(Al) and OH(Al) in place of the named form's NH₂(Al) and OH₂(Al), since none was found that is clearly lower by ωB97M-V. Against eight measured equilibria, ωB97M-V's net reactions are 28 kJ/mol (109%) too favourable for the four in which HF replaces a borate's OH, and 6 (47%) off on average for the rest. Against the NBS tables (Wagman et al., J. Phys. Chem. Ref. Data 11, Suppl. 2, 1982), ωB97M-V in SMD hydrates a lone HF 14 kJ/mol (43%) too weakly, and a water 4 kJ/mol (16%) too strongly, which by itself makes the side with HF too high.", "smiles": "F + [OH][Al]([OH])(<-[OH2])[NH][Al](<-[OH2])([Cl])[Cl] >> [NH2][Al]([OH])([OH])<-[OH2] + [OH2]->[Al]([F])([Cl])[Cl]", "free_energy_at_25_C_kJ_per_mol": {"ωB97M-V": -78.8, "PBE0-D3(BJ)": -70.2, "r²SCAN-D4": -78.7, "LC-ωPBE-D3(BJ)": -73.9, "CCSD(T)": -82.7, "ωB97M-V in C-PCM": -68.4}, "energy_without_thermal_terms_by_ωB97M-V_kJ_per_mol": -64.0}, "starts_in_the_search": 12313, "series": ["MCl₂(H₂O)–NHM(OH)₂(H₂O), in which what changes is the element M", "AlCl₂(H₂O)–NHAl(OH)₂(H₂O) with each etchant"], "structures_ang": {"the separate cluster": ["O -1.028 2.633 0.180", "Al -0.189 1.245 -0.426", "O 0.377 1.184 -2.060", "O 1.226 1.068 0.761", "N -1.105 -0.417 -0.158", "Al -0.098 -1.999 0.186", "O 1.211 -1.407 1.197", "Cl -1.338 -3.459 1.192", "Cl 0.607 -2.786 -1.702", "H -1.687 3.067 -0.378", "H 0.851 1.942 -2.426", "H -1.715 -0.580 -0.970", "H 1.270 1.646 1.541", "H -1.755 -0.280 0.627", "H 1.995 -1.943 1.383", "H 1.378 0.087 1.054"], "the reactants' complex": ["O 3.448 -0.796 0.894", "Al 1.934 -0.506 0.085", "O 1.671 -1.605 -1.308", "O -3.068 0.839 0.960", "N 0.507 -0.904 1.262", "Al -1.303 -0.099 1.130", "O -1.427 -0.272 -0.778", "Cl -1.396 0.480 3.382", "Cl -2.371 -2.128 1.381", "F -0.448 -2.421 -1.910", "O -0.527 1.685 0.792", "O 1.714 1.181 -0.434", "O -0.135 1.355 -2.410", "H 4.274 -0.602 0.432", "H 2.263 -1.553 -2.073", "H -3.610 0.888 1.765", "H -3.653 0.529 0.248", "H 0.367 -1.920 1.264", "H 0.828 -0.699 2.215", "H -1.007 0.411 -1.385", "H -0.442 2.226 1.593", "H 0.567 -2.057 -1.649", "H 0.379 1.659 0.350", "H -0.486 2.257 -2.459", "H 2.461 1.792 -0.365", "H -1.189 -1.150 -1.174", "H 0.648 1.410 -1.807"], "saddle 1": ["O 2.136 1.720 -0.621", "Al 0.518 1.162 -0.346", "O 0.223 -0.042 -1.661", "O -0.810 2.331 -0.229", "N 0.271 0.277 1.318", "Al -1.403 -0.602 1.674", "O -2.759 -0.706 0.556", "Cl -1.883 -0.590 3.800", "Cl -0.623 -2.700 1.345", "F -2.061 1.615 1.622", "O 3.680 -0.558 -0.314", "O 1.600 -2.139 -1.095", "O -2.156 -0.874 -2.019", "H 2.484 2.449 -0.088", "H -0.745 -0.335 -1.863", "H -1.564 2.033 0.732", "H -1.242 2.755 -0.984", "H 1.028 -0.404 1.441", "H 0.427 0.977 2.054", "H -3.340 0.068 0.591", "H 3.211 0.309 -0.390", "H 3.930 -0.629 0.620", "H 1.100 -2.445 -0.314", "H 0.764 -0.905 -1.539", "H 2.399 -1.673 -0.734", "H -2.453 -0.839 -1.062", "H -2.731 -0.256 -2.495"], "intermediate 1": ["O 1.709 -1.283 -0.071", "Al 0.818 -0.762 1.394", "O 1.192 -1.241 3.045", "O 2.034 0.764 1.619", "N -0.696 0.328 0.945", "Al -1.380 0.527 -0.900", "O -0.100 -0.685 -1.761", "Cl -2.756 -1.458 -0.599", "Cl -3.117 1.935 -0.280", "F -0.266 1.860 -1.277", "O -2.145 0.668 -2.755", "O 2.219 2.224 -0.529", "O -0.400 -2.361 1.164", "H 2.549 -0.839 -0.252", "H 0.703 -1.998 3.390", "H 1.934 1.305 2.418", "H 2.142 1.393 0.835", "H -0.504 1.286 1.252", "H -3.063 0.988 -2.782", "H -0.482 -1.523 -2.068", "H -1.496 0.040 1.518", "H -1.176 -2.246 0.559", "H 0.701 -0.945 -1.170", "H 2.374 3.171 -0.399", "H 1.287 2.147 -0.856", "H -2.100 -0.096 -3.356", "H 0.021 -3.200 0.915"], "saddle 2": ["O -0.740 1.317 0.376", "Al 0.824 0.434 0.765", "O 2.108 1.307 -0.031", "O 0.794 -1.168 -0.095", "N 0.585 -0.031 2.484", "Al -1.900 -1.634 2.419", "O -0.823 -2.511 1.335", "Cl -3.806 -2.746 2.243", "Cl -1.438 -1.706 4.538", "F -2.379 -0.067 1.889", "O -1.140 2.025 -2.060", "O 0.695 -1.177 -2.696", "O 1.448 1.442 -2.643", "H -0.965 1.620 -0.575", "H 2.374 2.166 0.325", "H 0.743 -1.244 -1.103", "H 0.138 -1.806 0.371", "H 0.287 0.649 3.181", "H -1.174 -3.333 0.964", "H 1.202 -0.699 2.941", "H 1.350 -1.759 -3.110", "H -1.354 2.966 -2.160", "H -0.219 1.921 -2.408", "H 1.027 -0.256 -2.842", "H -1.526 0.913 0.817", "H 2.081 1.909 -3.209", "H 1.810 1.467 -1.715"], "the products' complex": ["O 2.490 2.388 1.376", "Al 1.038 1.462 0.972", "O 0.656 -0.124 1.736", "O -1.202 0.188 -1.791", "N 0.023 2.525 2.399", "Al -0.985 -1.698 -1.530", "O -1.075 -1.429 0.382", "Cl -3.266 -2.127 -1.438", "Cl -0.866 -1.976 -3.832", "F 0.790 -1.600 -1.365", "O 2.027 0.461 -0.459", "O -0.737 -3.658 -1.215", "O -0.108 1.935 -0.332", "H 0.079 -4.051 -1.568", "H 0.310 -0.112 2.638", "H -0.733 0.894 -1.184", "H -1.109 0.480 -2.711", "H -0.958 2.251 2.499", "H -0.366 -0.905 0.917", "H 0.025 3.531 2.201", "H 0.448 2.420 3.325", "H 3.291 2.238 0.859", "H -1.947 -1.217 0.746", "H 2.902 0.136 -0.195", "H -1.468 -4.236 -1.490", "H 1.550 -0.331 -0.839", "H -0.812 2.555 -0.101"]}, "run_times": ["search by a learned potential (OrbMol-v2) plus a model of solvation (27 atoms): 773 s on 32 vCPUs (AMD EPYC).", "convergence of saddles, with the descents to their ends, by B3LYP-D4 in C-PCM water, in PySCF, 2 runs (27 atoms): 721 to 895 s each on 16 vCPUs (AMD EPYC).", "relaxation of the lowest candidates by B3LYP-D4 in C-PCM water, in PySCF, 7 runs (27 atoms): 105 to 620 s each on 16 vCPUs (AMD EPYC, Intel Xeon).", "search by a learned potential (OrbMol-v2) plus a model of solvation, 11 runs (11 to 27 atoms): 48 to 1,096 s each on 16 vCPUs (AMD EPYC, Intel Xeon).", "vibrations by B3LYP-D4 in C-PCM water, in PySCF, 5 runs (27 atoms): 545 to 957 s each on 32 vCPUs (AMD EPYC).", "def2-TZVPD single points in PySCF, in four functionals in SMD water, and in ωB97M-V also in C-PCM and a vacuum, 8 runs (27 atoms): 675 to 940 s each on 8 vCPUs (AMD EPYC, Intel Xeon).", "relaxation of the lowest candidates by B3LYP-D4 in C-PCM water, in PySCF (16 atoms): 231 s on 8 vCPUs (AMD EPYC).", "vibrations by B3LYP-D4 in C-PCM water, in PySCF (16 atoms): 343 s on 16 vCPUs (AMD EPYC).", "relaxation of the lowest candidates by B3LYP-D4 in C-PCM water, in PySCF, 8 runs (2 to 11 atoms): 12 to 121 s each on 4 vCPUs (AMD EPYC, Intel Xeon).", "vibrations by B3LYP-D4 in C-PCM water, in PySCF, 5 runs (2 to 11 atoms): 7 to 144 s each on 4 vCPUs (AMD EPYC, Intel Xeon).", "def2-TZVPD single points in PySCF, in four functionals in SMD water, and in ωB97M-V also in C-PCM and a vacuum, 6 runs (2 to 16 atoms): 11 to 357 s each on 4 vCPUs (AMD EPYC, Intel Xeon).", "search by a learned potential (OrbMol-v2) plus a model of solvation, 2 runs (2 to 7 atoms): 11 to 130 s each on 4 vCPUs (AMD EPYC)."]}